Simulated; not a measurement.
{"material": "amorphous Ta₅₄Hf₂₅Ti₆Te₁₅ oxide", "family": "optical oxide films and glasses", "design": {"base": "Ta", "second": "Ti", "second_percent": 6, "third": "Hf", "third_percent": 25, "fourth": "Te", "fourth_percent": 15}, "nominal_atomic_percent": {"Hf": 7.65, "O": 69.42, "Ta": 16.51, "Te": 4.59, "Ti": 1.83}, "method": "One cell of this glass, which learned potentials quenched from the melt and DFT then relaxed. One cell's values scatter about the glass's. Springs kept the hot anions from pairing. So fast a quench leaves more disorder than a real glass has, and the composition may really crystallise or unmix. VASP then calculated the cells in r²SCAN+rVV10 at one k-point, without spin. A cell counts as relaxed if no force is over 0.15 eV/Å. A learned potential proposes how the ions follow a strain or a field, and directions in which it slides are pinned. That can leave one cell's modulus a fifth too high. The moduli are Voigt's averages, an upper bound. Neighbours are counted within 1.32 times the cation's usual distance to its three nearest anions, and their means are over the cations. The mean bond length averages each kind of bond's median. The formation energy is from the elements' crystals and molecules, whose runs had their own cutoff and k-meshes, with no correction. The electrons' responses are plain r²SCAN's. The spectrum is of independent electrons on a finer mesh, with the empty bands raised by HSE06's shift. Tauc's line is fitted where α is 30,000 to 200,000 per cm, and no gap is given where it ends well below the cells' lowest transitions. The index is at 633 nm, from ε∞ in a finite field, with that spectrum's dispersion.", "check_against_measurements": {"summary": "Against measurements on dense films and bulk glasses of oxides and oxynitrides, this method's mean error, and its root-mean-square error in a change, were: density 1% low and 5% (45 cases); Young's modulus 18% low and 21% (29 cases); index 1% high and 3% (34 cases); dielectric constant κ 3% low and 37% (76 cases); Tauc gap 13% low and 23% (31 cases, and 1 with no value). Over amorphous materials of all sorts, they were 1% high and 2% for 50 bond lengths, and 1% high and 13% for 53 coordination numbers. No formation energy or thermal conductivity was compared.", "properties": {"density": {"bar": "met", "least_change_taken_as_resolved": "12%"}, "Young's modulus": {"bar": "missed, with an error in a change of 21% (23% among films), against a bar of 11% and 64% for predicting no change", "least_change_taken_as_resolved": "26%"}, "refractive index": {"bar": "missed, with an error in a change of 4.1% among films, against a bar of 3.5% and 19% for predicting no change", "least_change_taken_as_resolved": "7%"}, "dielectric constant κ": {"bar": "missed, with an error in a change of 37% (45% among films), against a bar of 15% and 90% for predicting no change", "least_change_taken_as_resolved": "57%"}, "Tauc gap": {"bar": "missed, with an error in a change of 23%, against a bar of 9% and 39% for predicting no change", "least_change_taken_as_resolved": "26%"}, "mean bond length": {"bar": "missed, with an error in a change of 2.7% among films, against a bar of 2% and 22% for predicting no change", "least_change_taken_as_resolved": "4%"}, "mean coordination number": {"bar": "missed, with an error in a change of 13% (15% among films), against a bar of 10% and 69% for predicting no change", "least_change_taken_as_resolved": "17%"}}}, "atoms_in_the_cell": {"Hf": 7, "O": 68, "Ta": 16, "Te": 5, "Ti": 2}, "density_g_per_cm3": 7.609, "youngs_modulus_gpa": 94.822, "mean_coordination": 5.6, "mean_bond_length_angstrom": 1.991, "formation_energy_ev_per_atom": -2.899, "static_dielectric_constant": 20.274, "refractive_index": 2.149, "tauc_gap_ev": 4.137, "bulk_modulus_gpa": 73.811, "shear_modulus_gpa": 36.87, "electronic_dielectric_constant": 4.425, "hse06_gap_between_levels_at_gamma_ev": 4.372, "failures": [], "structure_from_the_learned_potential": {"cubic_cell_side_angstrom": 10.989, "positions_angstrom": {"Hf": [[7.968, 5.104, 0.179], [9.423, 7.301, 8.951], [2.099, 5.263, 3.734], [5.166, 7.099, 4.198], [3.813, 7.457, 8.974], [10.095, 9.557, 0.242], [1.525, 2.583, 6.225]], "O": [[1.628, 1.27, 7.732], [3.332, 5.088, 2.162], [1.935, 0.102, 2.653], [1.373, 4.503, 5.55], [5.661, 2.325, 6.003], [0.187, 2.816, 0.295], [6.63, 8.41, 3.035], [6.137, 4.913, 6.619], [7.013, 0.01, 2.258], [5.192, 0.395, 0.188], [7.558, 7.056, 0.52], [0.714, 5.196, 0.993], [3.616, 9.374, 9.761], [2.303, 5.73, 8.059], [6.128, 8.035, 5.671], [9.892, 8.323, 4.792], [0.025, 7.551, 7.709], [6.936, 2.578, 3.085], [3.464, 8.016, 6.998], [7.411, 2.915, 8.106], [6.584, 10.787, 6.746], [1.867, 3.269, 9.325], [1.521, 9.354, 4.852], [9.055, 4.378, 1.818], [4.826, 3.075, 1.28], [10.728, 5.403, 9.05], [10.411, 7.391, 10.898], [9.056, 3.599, 10.105], [9.737, 5.641, 6.314], [1.533, 3.207, 2.886], [3.751, 5.831, 4.92], [1.883, 7.152, 2.67], [0.869, 6.881, 5.532], [7.248, 2.216, 0.393], [7.976, 5.806, 9.024], [5.027, 3.07, 8.633], [8.28, 6.164, 3.821], [9.126, 9.232, 2.032], [10.101, 2.052, 2.728], [2.517, 1.234, 5.053], [3.698, 9.171, 1.609], [8.363, 8.072, 7.366], [9.291, 0.43, 0.162], [10.187, 1.66, 8.861], [6.627, 4.881, 1.687], [3.719, 3.344, 4.08], [2.259, 7.162, 10.355], [0.2, 3.653, 7.452], [4.887, 6.867, 10.77], [5.984, 5.012, 4.155], [3.539, 4.645, 10.554], [3.381, 3.571, 6.766], [4.458, 1.032, 2.872], [8.83, 3.612, 4.641], [4.767, 5.67, 8.488], [0.003, 5.363, 3.462], [3.771, 8.628, 4.208], [10.85, 1.772, 5.422], [1.56, 9.716, 7.286], [6.233, 4.546, 10.365], [0.867, 8.951, 1.345], [7.263, 0.622, 9.053], [5.139, 6.819, 2.158], [4.515, 0.546, 8.382], [0.479, 10.282, 9.833], [10.143, 10.184, 6.909], [5.713, 8.342, 8.55], [8.925, 9.022, 9.752]], "Ta": [[10.935, 3.515, 9.411], [1.101, 6.995, 0.744], [5.927, 1.588, 1.694], [4.814, 3.982, 5.465], [4.711, 5.003, 0.978], [7.603, 4.386, 3.269], [8.451, 1.636, 10.073], [2.76, 1.691, 3.298], [6.751, 8.902, 7.171], [9.947, 6.402, 4.636], [0.624, 5.633, 7.084], [2.321, 9.158, 2.711], [3.417, 4.193, 8.738], [0.294, 0.052, 8.174], [6.547, 4.627, 8.431], [6.075, 1.455, 7.7]], "Te": [[3.11, 9.565, 5.999], [3.681, 0.188, 10.089], [7.92, 9.75, 3.334], [5.954, 8.056, 0.89], [9.311, 1.803, 4.382]], "Ti": [[0.141, 8.743, 6.157], [10.924, 3.637, 1.833]]}}, "structure_relaxed_by_dft": {"cubic_cell_side_angstrom": 10.919, "positions_angstrom": {"Hf": [[7.939, 5.208, 0.166], [9.415, 7.264, 8.757], [2.101, 5.204, 3.768], [5.178, 7.035, 4.221], [3.773, 7.44, 8.912], [10.048, 9.379, 0.245], [1.517, 2.492, 6.273]], "O": [[1.737, 1.2, 7.792], [3.16, 5.094, 2.045], [1.947, 0.057, 2.509], [1.241, 4.324, 5.45], [5.61, 2.3, 5.944], [10.694, 2.51, 0.359], [6.576, 8.361, 3.08], [5.985, 4.991, 6.513], [6.999, 10.893, 2.272], [5.142, 0.435, 0.22], [7.425, 7.114, 0.53], [0.528, 4.843, 0.429], [3.574, 9.346, 9.689], [2.303, 5.688, 7.998], [5.998, 8.169, 5.661], [9.862, 8.216, 4.674], [0.101, 7.535, 7.507], [6.87, 2.541, 3.187], [3.405, 7.978, 6.946], [7.405, 3.098, 7.754], [6.773, 10.808, 6.796], [1.92, 3.197, 9.448], [1.516, 9.294, 4.707], [8.96, 4.318, 1.8], [4.809, 3.071, 1.339], [10.662, 5.513, 8.894], [10.224, 7.194, 10.884], [9.001, 3.71, 9.979], [9.706, 5.612, 6.217], [1.494, 3.093, 2.669], [3.706, 5.801, 4.919], [1.789, 7.041, 2.594], [0.948, 6.699, 5.304], [7.336, 2.234, 0.596], [7.911, 5.883, 8.948], [5.057, 3.072, 8.582], [8.214, 6.12, 3.795], [9.045, 9.026, 2.017], [9.983, 2.016, 2.96], [2.34, 1.173, 4.964], [3.707, 9.032, 1.578], [8.318, 7.947, 7.178], [9.283, 0.286, 0.37], [10.232, 1.664, 8.902], [6.601, 4.899, 1.66], [3.525, 3.381, 4.058], [2.158, 7.074, 10.299], [0.341, 3.665, 7.576], [4.802, 6.874, 10.735], [5.877, 4.95, 4.061], [3.558, 4.667, 10.473], [3.332, 3.51, 6.75], [4.467, 1.015, 2.968], [8.759, 3.666, 4.699], [4.727, 5.666, 8.443], [0.015, 5.271, 3.187], [3.714, 8.498, 4.143], [10.634, 1.753, 5.688], [1.537, 9.696, 7.111], [6.24, 4.553, 10.275], [0.866, 8.769, 1.246], [7.422, 0.951, 9.114], [5.079, 6.78, 2.185], [4.663, 0.521, 8.378], [0.523, 10.159, 9.753], [10.054, 10.118, 6.853], [5.694, 8.301, 8.516], [8.963, 8.99, 9.561]], "Ta": [[0.059, 3.7, 9.576], [1.028, 6.726, 0.726], [5.901, 1.551, 1.728], [4.772, 3.93, 5.417], [4.674, 5.001, 1.001], [7.539, 4.335, 3.239], [8.67, 1.703, 10.304], [2.72, 1.65, 3.228], [6.76, 8.906, 7.164], [9.945, 6.315, 4.503], [0.648, 5.57, 6.971], [2.278, 9.03, 2.639], [3.409, 4.162, 8.679], [0.266, 0.1, 8.164], [6.52, 4.686, 8.336], [6.198, 1.539, 7.692]], "Te": [[3.106, 9.495, 5.888], [3.67, 0.237, 9.975], [7.916, 9.646, 3.329], [5.816, 8.088, 0.922], [9.127, 1.827, 4.601]], "Ti": [[0.126, 8.777, 6.065], [10.737, 3.461, 1.876]]}}, "run_times": ["melt and quench on the learned potential PET-MAD-S 1.6 (with VASP's single points, to correct its pressure), 6 runs (98 to 102 atoms): 6,262 to 8,311 s each on 4 vCPUs (AMD EPYC, Intel Xeon).", "r²SCAN+rVV10 relaxation in VASP, 6 runs (98 to 102 atoms): 548 to 2,011 s each on 16 vCPUs (AMD EPYC, Intel Xeon).", "r²SCAN response to a field in VASP, 4 runs (98 atoms): 985 to 2,641 s each on 16 vCPUs (AMD EPYC, Intel Xeon).", "r²SCAN+rVV10 force constants in VASP, 4 runs (98 atoms): 777 to 1,087 s each on 16 vCPUs (AMD EPYC).", "r²SCAN+rVV10 elastic constants in VASP, 5 runs (98 to 102 atoms): 1,099 to 1,535 s each on 16 vCPUs (AMD EPYC, Intel Xeon).", "HSE06 levels in VASP, 4 runs (98 atoms): 228 to 293 s each on 16 vCPUs (AMD EPYC).", "r²SCAN optical spectrum in VASP, 4 runs (98 atoms): 692 to 1,134 s each on 16 vCPUs (AMD EPYC, Intel Xeon).", "r²SCAN response to a field in VASP (again, by damped steps, as the Born charges had missed their sum rule) (98 atoms): 4,513 s on 16 vCPUs (AMD EPYC).", "r²SCAN+rVV10 elastic constants in VASP, with no result: 1,479 s on 16 vCPUs (AMD EPYC)."]}